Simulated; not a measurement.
{"formula": "BaNb3O7N", "space_group": "Cm", "property": "elastic stiffness", "method": {"name": "r²SCAN, from the stresses under strains of about 1% with the atoms relaxed, at 0 K", "program": "dft", "known_error": "In our tests of r²SCAN on semiconductors and insulators without moments, the bulk modulus was typically 6% from the measured one (167 crystals), and the shear modulus 4%, mostly too high (57)."}, "notes": ["The constants are the independent ones, in Voigt's notation, with x along a and y in the plane of a and b.", "The first three moduli are a polycrystal's, as Hill's means of Reuss's and Voigt's bounds, and they give the sound speeds and the Debye temperature. The hydrostatic bulk modulus is a single crystal's, in the limit of zero pressure. The minimum conductivity is Cahill's estimate of what vibrations alone would carry in the same solid fully disordered, at high temperature, and isn't the crystal's.", "An elastically stable crystal can still have unstable vibrations.", "The remaining notes are on the crystal's structure and ground state.", "The gap in r²SCAN is typically 20 to 30% too narrow, by our tests."], "caution": "The crystal's structure or ground state is in some doubt; see the notes after the results.", "structure": {"cell": {"a": 20.874, "b": 3.834, "c": 8.97, "beta": 91.07}, "sites": [["Ba", "2a", 0, 0, 0], ["Ba", "2a", 0.036, 0, 0.5052], ["Nb", "2a", 0.2568, 0, 0.9912], ["Nb", "2a", 0.384, 0, 0.3087], ["Nb", "2a", 0.3892, 0, 0.6798], ["Nb", "2a", 0.6476, 0, 0.193], ["Nb", "2a", 0.6493, 0, 0.8138], ["Nb", "2a", 0.7759, 0, 0.5043], ["O", "2a", 0.1662, 0, 0.1679], ["O", "2a", 0.303, 0, 0.503], ["O", "2a", 0.3083, 0, 0.1646], ["O", "2a", 0.3148, 0, 0.8473], ["O", "2a", 0.4479, 0, 0.1756], ["O", "2a", 0.453, 0, 0.8198], ["O", "2a", 0.5815, 0, 0.6849], ["O", "2a", 0.5819, 0, 0.3195], ["O", "2a", 0.5958, 0, 0.0066], ["O", "2a", 0.7195, 0, 0.6536], ["O", "2a", 0.7199, 0, 0.3461], ["O", "2a", 0.7289, 0, 0.0124], ["O", "2a", 0.8607, 0, 0.343], ["O", "2a", 0.8608, 0, 0.6594], ["N", "2a", 0.1726, 0, 0.8495], ["N", "2a", 0.4362, 0, 0.4995]], "relaxed_in": "r²SCAN", "starting_structure": "a calculated one from the Materials Project"}, "values": {"bulk_modulus_GPa": 120, "shear_modulus_GPa": 39.0, "young_modulus_GPa": 106, "poisson_ratio": 0.35, "elastically_stable": true, "elastic_constants_GPa": {"C11": 145, "C12": 98.7, "C13": 84.1, "C22": 263, "C23": 96.8, "C33": 160, "C44": 50.8, "C55": 22.2, "C66": 39.2, "C15": -0.1, "C25": 2.4, "C35": 0.9, "C46": -2.0}, "density_g_per_cm3": 5.02, "hydrostatic_bulk_modulus_GPa": 116, "bulk_modulus_bounds_GPa": [116, 125], "shear_modulus_bounds_GPa": [36.4, 41.7], "universal_anisotropy_index": 0.81, "bulk_over_shear_modulus": 3.09, "young_moduli_along_x_y_z_GPa": [89.5, 182, 103], "linear_compressibilities_along_x_y_z_per_TPa": [4.26, 0.93, 3.45], "longitudinal_sound_speed_km_per_s": 5.86, "transverse_sound_speed_km_per_s": 2.79, "mean_sound_speed_km_per_s": 3.14, "debye_temperature_K": 379, "minimum_lattice_thermal_conductivity_W_per_m_K": 1.0}, "ground_state": {"method": "r²SCAN", "program": "dft", "energy_above_hull_meV_per_atom": 90, "magnetic_order": "none"}, "notes_on_the_results": {"notes": ["The remaining notes are on the crystal's structure and ground state.", "Another structure of this formula, one from the Materials Project in space group Cm too but with its atoms arranged differently, lies 5 meV per atom below the crystal."]}, "run_times": {"this_property": ["r²SCAN relaxation in a fixed cell for the elastic constants, 9 runs (24 atoms, 60 k-points): from 32 s (5 steps) to 1.7 min (10 steps) on 16 vCPUs, summing to 9.7 min."]}}